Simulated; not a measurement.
{"material": "AlN with B on 16.7% of the cation sites and Lu on 16.7% of the cation sites, stress-free", "series": ["AlN with 8 B on cation sites and 8 X on cation sites, in a cell of 48 formula units, stress-free: the element X changes", "AlN with n B on cation sites and n Lu on cation sites, in a cell of 48 formula units, stress-free: the number n changes"], "method": "Plane-wave PAW DFT in our DFT code, with static nuclei, in a neutral periodic cell of 48 formula units, Al32B8Lu8N48. Structures were searched with the learned potential PET-MAD, which also proposed the steps, and relaxed on r²SCAN+rVV10's forces at the k-point (¼, ¼, ¼). Values in r²SCAN, PBEsol and LDA are each relaxed again in that functional, on its own lattice, and HSE06's are single points on the r²SCAN+rVV10 structures. Energies, gaps and charges are taken on four k-points that include Γ, after a search for lower electronic states, which also tries spin in the main method, and in the others if the gap is narrow. A gap is between the last filled and the first empty level there, a defect's included. The smooth cutoff is centred at 570 eV, or 510 eV in HSE06. The cell's size and c/a are free, and it keeps its hexagonal or cubic shape. The cations are in one fixed quasi-random arrangement. Coordinations are Hoppe's effective ones, with their weighted bond lengths. The layered structure is the wurtzite's own cell, relaxed with each column's mean buckling held at zero, so it needn't be a minimum. Rock salt and zinc blende have a quasi-random arrangement of their own. Two cells' levels are lined up by the mean electrostatic potential at their N atoms. There is no vibrational, surface or interface energy.", "known_errors": ["The checks against measurements give mean differences, for r²SCAN+rVV10 unless another method is named. Our marks were set beforehand. A value's is in brackets, and changes between compositions or stresses have to be within 50% of their size, with 80% going the right way.", "The lattice constant a, against AlScN and GaScN films: 0.8% off on 13 values (mark 1%); the changes are 31% off; 9 of 9 go the right way. This met our marks.", "The ratio c/a, against AlScN, AlBN, GaScN and ZnMgO films: 0.9% off on 20 values (mark 1.5%); the changes are 33% off; 12 of 12 go the right way. This met our marks.", "The HSE06 gap, against AlScN, AlBN, AlYN and ZnMgO films: 12% off on 13 values (mark 10%); the changes are 39% off; 7 of 8 go the right way. This missed our marks.", "The dopant's share past which rock salt is lower than wurtzite, against where it first appears in films: 33% off on 4 values (mark 25%). This missed our marks. It's 49% against 35 to 40% in AlScN, 37% against 58% in ZnMgO, and 19% against 30% in AlCrN.", "Other dopants weren't checked, nor the effects of vacancies or strain.", "VASP's r²SCAN+rVV10 differs by 1% on 7 energies (of 339 meV per formula unit on average).", "In undoped crystals, on 33 energies (of 350 meV per formula unit on average), the differences from the RPA are 3% for r²SCAN+rVV10, 5% for r²SCAN, 9% for PBEsol, 6% for LDA and 4% for HSE06.", "A doped cell's stress-free phases are searched twice, the second time harder. So a lower form may remain.", "Another quasi-random arrangement of the dopants changed 36 energies between phases by 5% on average, and 27 meV per formula unit at most."], "doubts": ["Some of these results are doubtful; see the notes after them."], "energy_over_the_wurtzite_phase_meV_per_formula_unit": {"layered hexagonal (held flat)": {"r²SCAN+rVV10": 222.5, "r²SCAN": 221.0, "PBEsol": 208.3, "LDA": 217.5, "HSE06": 219.1, "methods_agree_on_the_sign": "yes"}, "rock salt": {"r²SCAN+rVV10": 321.4, "PBEsol": 261.8, "LDA": 262.9, "HSE06": 323.0, "methods_agree_on_the_sign": "yes among these, but there is no value in r²SCAN"}, "zinc blende": {"r²SCAN+rVV10": 58.4, "r²SCAN": 58.2, "PBEsol": 56.2, "LDA": 60.3, "HSE06": 60.7, "methods_agree_on_the_sign": "yes"}}, "lowest_of_these": {"r²SCAN+rVV10": "wurtzite", "r²SCAN": "wurtzite", "PBEsol": "wurtzite", "LDA": "wurtzite", "HSE06": "wurtzite"}, "changes": {"from": "AlN, stress-free", "the layered hexagonal (held flat) phase's energy over the wurtzite phase's, in meV per formula unit": {"r²SCAN+rVV10": 5.1, "r²SCAN": -6.4, "PBEsol": 23.6, "LDA": 36.3, "HSE06": 3.2, "methods_agree_on_the_sign": "no"}, "the rock salt phase's energy over the wurtzite phase's, in meV per formula unit": {"r²SCAN+rVV10": 20.5, "PBEsol": 53.1, "LDA": 68.9, "HSE06": 32.6, "methods_agree_on_the_sign": "yes among these, but there is no value in r²SCAN"}, "the zinc blende phase's energy over the wurtzite phase's, in meV per formula unit": {"r²SCAN+rVV10": 10.5, "r²SCAN": 9.9, "PBEsol": 11.7, "LDA": 15.2, "HSE06": 8.4, "methods_agree_on_the_sign": "yes"}, "the wurtzite phase's gap, in eV": {"r²SCAN+rVV10": -1.65, "r²SCAN": -1.65, "PBEsol": -1.38, "LDA": -1.58, "HSE06": -1.65, "methods_agree_on_the_sign": "yes"}, "the wurtzite phase's last filled and first empty levels, in eV": {"HSE06": [1.02, -0.63]}}, "phases": {"wurtzite": {"search": "PET-MAD relaxed 67 starts, of which 67 kept this phase, and r²SCAN+rVV10 refined 5.", "r²SCAN+rVV10": {"a_A": 3.157, "c_A": 4.919, "c_over_a": 1.558, "mean_u": 0.388, "least_and_most_buckling_of_a_column_A": [0.14, 0.85], "volume_per_cation_site_A3": 21.23, "by_element": {"Al": {"coordination": 3.9, "bond_A": 1.899, "bader_charge_e": 2.49}, "B": {"coordination": 3.3, "bond_A": 1.553, "bader_charge_e": 2.23}, "Lu": {"coordination": 4.1, "bond_A": 2.151, "bader_charge_e": 1.93}, "N": {"coordination": 2.8, "bond_A": 1.773, "bader_charge_e": -2.35}}}, "r²SCAN": {"a_A": 3.162, "c_A": 4.93}, "PBEsol": {"a_A": 3.162, "c_A": 4.915}, "LDA": {"a_A": 3.14, "c_A": 4.83}, "gap_eV": {"r²SCAN+rVV10": 3.24, "r²SCAN": 3.25, "PBEsol": 2.73, "LDA": 2.84, "HSE06": 3.98}}, "layered hexagonal (held flat)": {"r²SCAN+rVV10": {"a_A": 3.265, "c_A": 4.637, "c_over_a": 1.42, "mean_u": 0.5, "least_and_most_buckling_of_a_column_A": [0.0, 0.0], "volume_per_cation_site_A3": 21.4, "by_element": {"Al": {"coordination": 3.8, "bond_A": 1.901, "bader_charge_e": 2.5}, "B": {"coordination": 2.7, "bond_A": 1.47, "bader_charge_e": 2.24}, "Lu": {"coordination": 4.5, "bond_A": 2.188, "bader_charge_e": 1.95}, "N": {"coordination": 2.7, "bond_A": 1.749, "bader_charge_e": -2.37}}}, "r²SCAN": {"a_A": 3.266, "c_A": 4.675}, "PBEsol": {"a_A": 3.279, "c_A": 4.582}, "LDA": {"a_A": 3.271, "c_A": 4.47}, "gap_eV": {"r²SCAN+rVV10": 2.73, "r²SCAN": 2.79, "PBEsol": 2.25, "LDA": 2.43, "HSE06": 3.47}, "last_filled_and_first_empty_levels'_shifts_from_the_wurtzite_phase_eV": {"HSE06": [0.16, -0.35]}}, "rock salt": {"search": "PET-MAD relaxed 51 starts, of which 25 kept this phase, and r²SCAN+rVV10 refined 3.", "r²SCAN+rVV10": {"a_A": 4.229, "volume_per_cation_site_A3": 18.91, "by_element": {"Al": {"coordination": 4.9, "bond_A": 2.004, "bader_charge_e": 2.51}, "Lu": {"coordination": 5.6, "bond_A": 2.244, "bader_charge_e": 1.97}, "B": {"coordination": 3.0, "bond_A": 1.491, "bader_charge_e": 2.24}, "N": {"coordination": 3.1, "bond_A": 1.784, "bader_charge_e": -2.38}}}, "PBEsol": {"a_A": 4.22}, "LDA": {"a_A": 4.181}, "gap_eV": {"r²SCAN+rVV10": 2.89, "PBEsol": 2.32, "LDA": 2.27, "HSE06": 3.69}, "last_filled_and_first_empty_levels'_shifts_from_the_wurtzite_phase_eV": {"HSE06": [-0.05, -0.34]}}, "zinc blende": {"search": "PET-MAD relaxed 51 starts, of which 51 kept this phase, and r²SCAN+rVV10 refined 2.", "r²SCAN+rVV10": {"a_A": 4.399, "volume_per_cation_site_A3": 21.28, "by_element": {"Al": {"coordination": 3.9, "bond_A": 1.897, "bader_charge_e": 2.48}, "Lu": {"coordination": 4.1, "bond_A": 2.175, "bader_charge_e": 1.93}, "B": {"coordination": 3.2, "bond_A": 1.54, "bader_charge_e": 2.22}, "N": {"coordination": 2.8, "bond_A": 1.761, "bader_charge_e": -2.35}}}, "r²SCAN": {"a_A": 4.407}, "PBEsol": {"a_A": 4.396}, "LDA": {"a_A": 4.36}, "gap_eV": {"r²SCAN+rVV10": 2.34, "r²SCAN": 2.34, "PBEsol": 1.84, "LDA": 1.87, "HSE06": 3.02}, "last_filled_and_first_empty_levels'_shifts_from_the_wurtzite_phase_eV": {"HSE06": [0.11, -0.84]}}}, "r²SCAN+rVV10_structure_of_the_wurtzite_phase": {"cell_A": [[9.471, 0.0, 0.0], [0.0, 10.936, 0.0], [0.0, 0.0, 9.838]], "fractional_positions": {"Al": "0.0028 0.0045 0.9996; 0.1659 0.2433 0.0098; 0.9991 0.1670 0.2538; 0.9999 0.0019 0.4985; 0.1711 0.2349 0.4883; 0.0101 0.1602 0.7482; 0.2008 0.3953 0.7503; 0.0039 0.6606 0.2517; 0.1672 0.9309 0.2576; 0.0004 0.4873 0.5090; 0.9992 0.6561 0.7574; 0.1806 0.9361 0.7556; 0.3343 0.1703 0.2384; 0.4988 0.3981 0.2471; 0.5058 0.2315 0.5046; 0.3384 0.4983 0.9964; 0.5203 0.7695 0.9929; 0.4886 0.9298 0.2411; 0.4912 0.7616 0.5179; 0.5030 0.9315 0.7552; 0.8267 0.2305 0.9979; 0.6654 0.1581 0.2456; 0.6678 0.9897 0.4942; 0.8292 0.2401 0.5080; 0.6728 0.1383 0.7475; 0.8195 0.4032 0.7459; 0.6693 0.5092 0.9933; 0.8386 0.9158 0.2252; 0.6582 0.4969 0.5174; 0.8284 0.7449 0.5048; 0.6675 0.6727 0.7586; 0.8450 0.9030 0.7613", "B": "0.1658 0.4062 0.2546; 0.2884 0.0273 0.0243; 0.3339 0.0110 0.4942; 0.3419 0.1513 0.7007; 0.4987 0.4699 0.7738; 0.3388 0.7135 0.7908; 0.6303 0.0128 0.0117; 0.8495 0.7487 0.9994", "Lu": "0.0045 0.4765 0.9848; 0.1447 0.7661 0.9944; 0.1620 0.7600 0.5061; 0.4935 0.2482 0.9534; 0.3337 0.6608 0.2369; 0.3391 0.4870 0.4953; 0.8344 0.4128 0.2587; 0.6709 0.6767 0.2477", "N": "0.0037 0.0067 0.1914; 0.1593 0.2625 0.2035; 0.9947 0.1648 0.4460; 0.1496 0.3980 0.4231; 0.0043 0.9935 0.6914; 0.1976 0.2272 0.6844; 0.0006 0.1690 0.9394; 0.2023 0.3936 0.9346; 0.0393 0.4939 0.2019; 0.1517 0.7665 0.2210; 0.9786 0.6489 0.4420; 0.1876 0.9503 0.4471; 0.0161 0.4848 0.7060; 0.1905 0.7534 0.7380; 0.9640 0.6580 0.9402; 0.1878 0.9523 0.9460; 0.3216 0.0058 0.1744; 0.5056 0.2398 0.1874; 0.3403 0.1489 0.4368; 0.5247 0.3926 0.4379; 0.3371 0.0140 0.6714; 0.4874 0.2050 0.7013; 0.3130 0.1458 0.9735; 0.5053 0.4493 0.9207; 0.3195 0.4642 0.1986; 0.4988 0.7748 0.1781; 0.3457 0.6744 0.4488; 0.4810 0.9294 0.4432; 0.3650 0.4786 0.7057; 0.4760 0.7575 0.7192; 0.3498 0.6747 0.9380; 0.5347 0.9321 0.9414; 0.6619 0.9985 0.1688; 0.8321 0.2311 0.1884; 0.6719 0.1538 0.4411; 0.8267 0.4112 0.4809; 0.6800 0.9780 0.6841; 0.8320 0.2349 0.6979; 0.6811 0.1265 0.9416; 0.8045 0.3927 0.9391; 0.6450 0.4952 0.1809; 0.8590 0.7512 0.1621; 0.6543 0.6693 0.4720; 0.8364 0.9070 0.4269; 0.6458 0.5014 0.7090; 0.8411 0.7418 0.6915; 0.6894 0.6816 0.9514; 0.8825 0.8809 0.9449"}}, "notes_on_the_results": {"doubts": ["In r²SCAN, the rock salt phase distorted past our own limit of 0.40 Å rms. It ended 0.43 Å rms from that lattice's sites."]}, "run_times": ["one phase's search with PET-MAD, and its r²SCAN+rVV10 relaxations in our DFT code, 6 runs (96 atoms): 164 to 1,108 s each on 8 vCPUs (AMD EPYC 9755, Intel Xeon).", "one route's r²SCAN+rVV10 relaxations and elastic bands in our DFT code, with starts and steps from PET-MAD (96 atoms): 2,573 s on 8 vCPUs (AMD EPYC 9755).", "r²SCAN+rVV10 single points in our DFT code, with a search for lower electronic states and Bader charges (96 atoms): 596 s on 8 vCPUs (AMD EPYC 9755).", "the phases, bands and saddle relaxed again in r²SCAN, in our DFT code, with steps from PET-MAD (96 atoms): 1,370 s on 8 vCPUs (AMD EPYC 9755).", "r²SCAN single points in our DFT code, with a search for lower electronic states (96 atoms): 97 s on 8 vCPUs (AMD EPYC 9755).", "the phases, bands and saddle relaxed again in PBEsol, in our DFT code, with steps from PET-MAD (96 atoms): 1,103 s on 8 vCPUs (AMD EPYC 9755).", "PBEsol single points in our DFT code, with a search for lower electronic states (96 atoms): 77 s on 8 vCPUs (AMD EPYC 9755).", "the phases, bands and saddle relaxed again in LDA, in our DFT code, with steps from PET-MAD (96 atoms): 1,404 s on 8 vCPUs (AMD EPYC 9755).", "LDA single points in our DFT code, with a search for lower electronic states (96 atoms): 78 s on 8 vCPUs (AMD EPYC 9755).", "HSE06 single points in our DFT code, with a search for lower electronic states (96 atoms): 40 s on one H100."]}